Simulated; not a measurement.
{"formula": "Ti2In", "space_group": "Cmcm", "property": "relaxed structure and formation energy", "method": {"name": "r²SCAN", "program": "dft", "known_error": "On alloys and other crystals with few anions or none in our tests, it missed measured formation enthalpies by 0.05 eV per atom and volumes by 1.5% on average. Its competing phases and elements may have used any of our builds. Put on one zero, their energies agreed within 0.13 meV per atom in nine of ten, but about one magnetic run in fifty ended in another state."}, "notes": ["A learned potential took the relaxation's first steps, and DFT finished it. No distortion of lower symmetry was looked for, except any that an order of spins or orbitals brings, so the crystal may be unstable against one.", "The hull is built from a list of measured and predicted phases of these elements, in the same method. Most of those were relaxed by a learned potential and then loosely by DFT, which in a few left the potential's cell as it was.", "In our tests the cohesive energies of 22 transition metals missed by 0.4 eV per atom on average, and a compound carries its elements' errors in proportion.", "The states at the Fermi level are averaged over about 0.1 eV.", "A label such as Ti1 counts that element's sites, in the structure's order.", "The formation energy is relative to ω-Ti (lower in r²SCAN than its usual form) and tetragonal In."], "caution": "Some of these results are doubtful; see the notes after them.", "structure": {"cell": {"a": 3.164, "b": 14.681, "c": 4.823}, "sites": [["Ti", "4c", 0, 0.0684, 0.25], ["Ti", "4c", 0, 0.7302, 0.25], ["In", "4c", 0, 0.3949, 0.25]], "relaxed_in": "r²SCAN", "before_relaxation": {"source": "a calculated one from the Open Quantum Materials Database", "space_group": "Cmcm", "cell": {"a": 3.12, "b": 14.591, "c": 4.854}, "sites": [["Ti", "4c", 0, 0.0747, 0.25], ["Ti", "4c", 0, 0.7315, 0.25], ["In", "4c", 0, 0.3982, 0.25]]}}, "values": {"formation_energy_eV_per_atom": -0.223, "energy_above_hull_meV_per_atom": 0, "cohesive_energy_eV_per_atom": 4.14, "band_gap_eV": 0.0, "states_at_fermi_level_per_eV_per_atom": 0.53, "unenhanced_sommerfeld_coefficient_mJ_per_K2_per_mol_of_atoms": 1.24, "density_g_per_cm3": 6.24, "volume_Å3_per_atom": 18.67, "magnetic_order": "antiferromagnetic", "kind_of_order_is_decided_in_this_method": true, "net_moment_μB_per_formula_unit": 0.0, "dimensions_of_bonding": 3, "is_polar": false, "nearest_neighbours_Å": {"Ti–Ti": 2.85, "Ti–In": 2.89}, "neighbours": {"Ti1": "6 Ti (2 at 2.85, 2 at 3.14 and 2 at 3.16 Å) and 6 In (4 at 2.93 and 2 at 3.00 Å) [anticuboctahedron]", "Ti2": "8 Ti (2 at 2.85, 4 at 2.94 and 2 at 3.16 Å) and 4 In (2 at 2.89 and 2 at 3.03 Å) [anticuboctahedron]", "In": "10 Ti at 2.89 to 3.03 Å and 2 In at 3.16 Å [anticuboctahedron]"}, "lowest_mixture_of_other_formulas": [{"formula": "Ti3In", "space_group": "I4/mmm", "share_of_atoms": 0.667, "formation_energy_eV_per_atom": -0.197, "structure_is_from": "the Materials Project"}, {"formula": "TiIn", "space_group": "P4/mmm", "share_of_atoms": 0.333, "formation_energy_eV_per_atom": -0.263, "structure_is_from": "the Materials Project"}], "energy_above_that_mixture_meV_per_atom": -4}, "notes_on_the_results": {"notes": ["Another structure of this formula, one from OQMD in space group I4/mmm, lies 5 meV per atom below the crystal, which counts as a tie, and has nearly the same volume.", "Only some starts reach its moments, and DFT often gives such a metal moments that the real one lacks, so this one's may not be real.", "In its magnetic order, a distortion strains the crystal by up to 0.5% and shifts atoms by up to 0.02 Å, which is averaged out in the structure that is given."]}, "run_times": {"relaxation_and_ground_state": ["The learned potential PET-MAD, first guess at the structure, which DFT may not use (6 atoms): 17 s on 4 vCPUs (AMD EPYC).", "r²SCAN single point, 14 runs: from 4 s (6 atoms, 288 k-points, light settings) to 31 s (6 atoms, 288 k-points, spin-polarised, light settings) on 4 vCPUs (AMD EPYC), summing to 3.1 min.", "r²SCAN single point, 8 runs (12 atoms, spin-polarised): from 8 s to 21 s (both of those: 144 k-points, light settings) on 16 vCPUs (AMD EPYC), summing to 1.7 min.", "r²SCAN relaxation, 4 runs (spin-polarised): from 17 s (6 atoms, 360 k-points, 7 steps) to 31 s (6 atoms, 360 k-points, 10 steps) on 16 vCPUs (AMD EPYC), summing to 93 s.", "r²SCAN single point, 2 runs (6 atoms, spin-polarised): 70 s (288 k-points, light settings) and 87 s (135 k-points) on 4 vCPUs (AMD EPYC).", "r²SCAN single point with band energies (12 atoms, 392 k-points, bands at 311 k-points, spin-polarised): 38 s on 16 vCPUs (AMD EPYC).", "Together these used 86 vCPU-minutes."]}}